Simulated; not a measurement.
{"formula": "CaCr2HfO6", "space_group": "R3", "property": "orbital make-up of the electronic states", "method": {"name": "r²SCAN+U (U = 1 eV on Cr), with Löwdin's projections of the states", "program": "our DFT code", "known_error": "In our tests on eleven compounds of Cr to Ni, VASP's U, which acts on other orbitals than our DFT code's, gave the d states 1 to 9 points more of the valence edge, in one made the lowest empty state another band's, and moved the d states' centre up by up to 0.4 eV and the anion's p down by up to 0.6 in the five where those were compared, while another choice of orbitals often changes a share by 10 to 60% of itself."}, "notes": ["Our DFT code projects the states on free atoms' orbitals, made orthogonal by Löwdin's method, and our own script averages over energy, so counts and shares are approximate.", "A shell's centre is the mean energy of the middle 80% of its filled states, over all its element's atoms, and its marks are the means around their 10% and 90% points. Its count includes its share of the bonds, so a formally empty shell has one too.", "What a shell has below the lowest energy that is counted, as in the 2s bands of N, O and F, is left out, so its count can be short.", "Energies are from the valence-band top, and states are counted down to −12 eV. A shell may have gaps between its marks, so its centre is a mean and needn't be a level. Weight in a distant band can pull a mark far out, and the centre too.", "The U lowers the filled states of the shell that it acts on and raises the empty ones, so these figures depend on its size.", "The shares of the highest filled and the lowest empty state are means over any states that are degenerate with them. Those within 0.3 eV can differ, since a flatter band nearby can outweigh that state.", "The rest of the states lies in shells that aren't named, such as most elements' outer s, or in no orbital, as between the atoms. Most metals' empty p shells aren't projected on, so their neighbours' counts and shares take in part of that weight.", "The empty d shell of Ca is projected on for the shares, and not for the counts.", "The d shell of Ca is wide enough to take in part of the neighbours' states, so its weight in the filled states can be too high.", "These states are calculated without spin–orbit coupling, which would split Hf 5d.", "The remaining notes are on the crystal's structure and ground state.", "In our tests on oxides, the gap in r²SCAN with a U missed measured ones by 0.5 eV on average, and was about as often too wide as too narrow.", "r²SCAN+U can choose the wrong magnetic order, or give one to a crystal that really has none."], "structure": {"cell": {"a": 5.291, "c": 13.713}, "sites": [["Ca", "3a", 0, 0, 0], ["Cr", "3a", 0, 0, 0.2236], ["Cr", "3a", 0, 0, 0.7259], ["Hf", "3a", 0, 0, 0.5165], ["O", "9b", 0.0395, 0.3412, 0.8017], ["O", "9b", 0.0905, 0.7349, 0.2955]], "relaxed_in": "r²SCAN+U (U = 1 eV on Cr)", "starting_structure": "a calculated one from the Alexandria database"}, "values": {"filled_shells": {"Cr 3d": {"electrons_per_atom": 4.1, "centre_eV": -2.19, "lower_mark_eV": -5.0, "upper_mark_eV": -0.1}, "Hf 5d": {"electrons_per_atom": 1.7, "centre_eV": -4.11, "lower_mark_eV": -5.5, "upper_mark_eV": -1.8}, "O 2p": {"electrons_per_atom": 5.1, "centre_eV": -3.19, "lower_mark_eV": -5.1, "upper_mark_eV": -1.2}}, "shares_within_0.3_eV_of_the_valence_band_top_percent": {"Cr 3d": 59, "O 2p": 35, "Hf 5d": 2, "Ca 3d": 1, "the rest": 4}, "shares_within_0.3_eV_of_the_conduction_band_bottom_percent": {"Cr 3d": 74, "O 2p": 12, "Hf 5d": 4, "Ca 3d": 1, "the rest": 10}, "shares_of_the_highest_filled_state_percent": {"Cr 3d": 54, "O 2p": 41, "Ca 3d": 1, "Hf 5d": 1, "the rest": 3}, "shares_of_the_lowest_empty_state_percent": {"Cr 3d": 78, "O 2p": 9, "Hf 5d": 2, "the rest": 11}}, "ground_state": {"method": "r²SCAN+U", "program": "our DFT code", "energy_above_hull_meV_per_atom": 69, "magnetic_order": "antiferromagnetic"}, "run_times": {"this_property": ["Our DFT code, r²SCAN+U single point with density of states, 2 runs (20 atoms, 6×6×6 k-mesh, 12×12×12 k-mesh for the density of states, spin-polarised): 3.5 to 3.6 min each on 16 vCPUs (AMD EPYC).", "Of these, the runs added for the analysis of the shells (methods run: r²SCAN+U) used 57 vCPU-minutes.", "Of these, the runs added for the analysis of the band edges (methods run: r²SCAN+U) used 57 vCPU-minutes.", "A calculation may also rest on runs that weren't added for it."]}}